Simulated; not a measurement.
{"formula": "Cs2ZrF6", "space_group": "P-3m1", "property": "point defect", "of": {"defect": "Ba on Cs's site"}, "method": {"name": "HSE06 supercell at one k-point, with the atoms held where r²SCAN left them after a search in PBEsol, and corrected for its size", "program": "VASP 6.6.1, with our DFT code for the band gap and the permittivities, and pydefect 0.10.1 for the correction"}, "notes": ["Charges from +1 to −1 were calculated, in a supercell of 54 atoms whose images lie 10.0 Å apart. There, at one mean-value k-point, away from Γ, VASP relaxed eleven defect structures with PBEsol, and then, with r²SCAN, the best at each charge that the defect held. A relaxation stops, often at its first step in the second functional, once it is predicted to gain under 4 meV more in the first or 8 meV in the second, and that gain is counted. One that runs out of steps may have up to 50 meV left. The size correction (after Kumagai and Oba) uses a static permittivity of 7.5 to 7.6 by axis.", "Only the nearest neighbours are listed, so longer bonds may be left out.", "The remaining notes are on the crystal's structure and ground state.", "The gap of a halide in r²SCAN is typically 25 to 35% too narrow, by our tests."], "caution": "Some of these results are doubtful; see the notes after them.", "structure": {"cell": {"a": 6.4, "c": 4.977}, "sites": [["Cs", "2d", "1/3", "2/3", 0.3023], ["Zr", "1a", 0, 0, 0], ["F", "6i", 0.1521, 0.8479, 0.7771]], "relaxed_in": "r²SCAN", "starting_structure": "a measured one from the Crystallography Open Database"}, "values": {"host_band_gap_eV": 9.22, "stable_charges": [1, 0], "further_charges_may_be_stable": true, "transition_levels": [{"charges": "+1/0", "above_valence_band_eV": 8.38, "below_conduction_band_eV": 0.84}]}, "ground_state": {"method": "r²SCAN", "program": "our DFT code", "energy_above_hull_meV_per_atom": 0, "magnetic_order": "none"}, "notes_on_the_results": {"notes": ["VASP then ran HSE06 on two of the defect's structures and on the perfect cell, with the atoms held. Those are the states that were stable in r²SCAN or might become so, and the hybrid hasn't tested any other charge. The valence-band top is the perfect cell's highest level, moved by r²SCAN's step from its k-point to the true top, and the gap of 9.2 eV is HSE06's by our DFT code.", "As the Fermi level rises through the gap, the defect's charge goes from +1 to 0. (+1/0) lies 8.38 eV above the valence-band top and 0.84 eV below the conduction-band bottom. No negative state was found to be stable in the gap (but no starting structure put a second electron into the first one's distortion).", "Counting from the valence-band top, the study from r²SCAN's energies, in the same gap, has (+1/0) at 7.11 eV. That study's energy at a charge of 0 isn't plain r²SCAN's, whose self-interaction tends to spread a carrier. The trapped electron's energy is taken from its orbital, as calculated in the same structure without that carrier.", "At a charge of +1, it has 12 F at 2.81 to 3.37 Å, where Cs had 12 F at 3.10 to 3.30 Å. At a charge of 0, with one unpaired electron and 93% of the atoms' spin on one Zr, it has 12 F at 2.71 to 3.27 Å, where Cs had 12 F at 3.10 to 3.30 Å.", "With self-interaction taken out, the study in r²SCAN traps an electron 2.10 eV from the conduction-band bottom, at a charge of 0. Methods can differ by half an eV or more on such a carrier, even on one structure.", "At a charge of −1 the extra electrons spread widely from each of the search's usual starting structures that settled in PBEsol, whose conduction band lies too low. So four distorted starting structures were relaxed again at a k-point where that band lies 0.06 eV higher. The lowest structure that kept those electrons localised was relaxed in r²SCAN at the usual k-point, and kept them there too.", "HSE06 often makes so wide a gap too narrow, by a few tenths of an eV or, in the widest, by over 2 eV, so levels may lie further from one edge or both than is given, and one just inside the true gap may be missed.", "The remaining notes are on the crystal's structure and ground state.", "Learned potentials relaxed some other structures of this formula and put them higher, and DFT didn't calculate them, so one may still be lower."], "on_the_method": {"known_error": "Twenty donors' levels were 0.13 eV from measured ones on average, but the eight deeper than 0.1 eV were 0.3 off and the worst 1.2."}}, "run_times": {"this_property": ["Our DFT code, r²SCAN single point (9 atoms, 60 k-points): 10 s on 4 vCPUs (Intel Xeon).", "Our DFT code, HSE06 single point with band energies (9 atoms, 36 k-points, bands at 2 k-points): 24 s on 16 vCPUs (Intel Xeon).", "Our DFT code, r²SCAN single point with band energies (9 atoms, 150 k-points, bands at 4 k-points): 12 s on 4 vCPUs (Intel Xeon).", "Our DFT code, r²SCAN DFPT Γ-point phonons, permittivity and Born charges with their ground state (9 atoms, 60 k-points, further k-points of its own for the field's response): 15 s on 16 vCPUs (AMD EPYC).", "pydefect, finite-size charge corrections, 19 runs: 2 to 3 s each on 4 vCPUs (Intel Xeon), summing to 39 s.", "Its runs, timed or not, include those on the perfect crystal, and the semilocal search for the defect's structures."]}}